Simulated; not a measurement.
{"material": "Ta₃Au on GaAs(110)", "family": "metallic compounds on III–V and II–VI semiconductors", "design": {"semiconductor": "GaAs", "face": "(110)", "contact": "Ta3Au"}, "name": "Ta₃Au on GaAs(110)", "semiconductor": "GaAs", "semiconductor_face": "(110)", "contact": "Ta3Au", "contact_structure": "relaxed from COD 1510309", "contact_space_group": "Pm-3n", "spin": "none, so any magnetic order is left out", "terminating_element": null, "segregated_element": null, "method": "Periodic cells of alternating semiconductor and contact, each with two interfaces and its own orientation of the contact, which takes the strain. The learned potential PET-MAD chose each cell's endings and arrangement. Our DFT code then relaxed all but the semiconductor's middle in r²SCAN (PAW, 480 eV). A barrier joins r²SCAN's Fermi level to the bulk's HSE06 band edges through the electrostatic potential in that middle, with spin–orbit coupling in the valence edge. It and the interface energy are means of the cell's two interfaces. The interface energy is against the bulk semiconductor and the strained contact, whose strain energy is the learned potential's, at the chemical potentials given, which are in the middle of any range that is left free, and against the pure element for any added atoms. That with no reservoir has each cell at the potentials that favour it least, of those that the two crystals allow. A relaxation has settled once its forces are under 0.12 eV/Å and the next step promises under 0.03 eV, or once they are under 0.35 eV/Å and two steps have gained under 0.03 eV.", "check_against_measurements": {"summary": "This method failed its comparison with measurements on such contacts. Against 47 published barriers of cleanly laid contacts on III–V crystals, nearly all pure metals and two on an antimony-covered face, it was 0.30 eV off (root mean square), and 0.19 eV too low on average. The difference between two contacts on one crystal was 0.22 eV off, which is worse than the 0.17 eV of predicting none, though the difference between two semiconductors under one metal did beat that. These compounds, the ordered alloys and interface energies are unchecked. So these values are this method's, and aren't known to be a real contact's.", "properties": {}}, "notes": ["arsenic's chemical potential is against its layers as r²SCAN relaxed them, which lie much further apart than in grey arsenic", "every interface is clean and at 0 K; the search lets the outer 3 to 4 Å of each crystal mix, which for a reactive metal can take up most or all of the contact, as that may be only 11 Å thick", "the search is short and can miss the lowest arrangement, and the barriers have no image lowering or band bending", "the k-mesh is shifted to leave out the zone's centre, so states at a band's very edge aren't sampled; a negative barrier means that the Fermi level lies in the band, and its size is rough", "VASP supplied the band edges' small steps from the k-mesh to the true extrema, and the spin–orbit shift"], "caution": "Some of these results are doubtful; see the notes after them.", "electron_barrier_eV": 0.53, "hole_barrier_eV": 0.7, "hse06_band_gap_eV": 1.23, "interface_energy_J_per_m2": 0.98, "interface_energy_with_no_reservoir_J_per_m2": 1.2, "values_are": "means over the cells", "cells_without_a_result": 0, "barrier_standard_error_eV": 0.14, "barrier_standard_error_is": "from the 0.14 eV by which such a contact's cells usually scatter", "chemical_potentials_against_the_elements_eV": {"Ga": -0.45, "As": -0.45, "Ta": -0.04, "Au": -0.12}, "cells": [{"contact_face": "(110)", "contact_strains_percent": [-5.7, -5.7], "area_angstrom2": 68.2, "formula": "As40Au16Ga36Ta48", "electron_barrier_eV": 0.53, "hole_barrier_eV": 0.7, "interface_energy_J_per_m2": 0.98, "k_mesh": [4, 4, 1], "largest_force_eV_per_angstrom": 0.075, "relaxation_settled": true, "thickest_mixed_layer_angstrom": 1.9, "contact_atoms": 64, "contact_atoms_over_3.6_angstrom_from_the_semiconductors": 35, "structure_from_the_learned_potential": {"lattice_angstrom": [[4.01, 5.671, 0.0], [-8.019, 5.671, 0.0], [-2.282, 3.882, 40.878]], "species": ["Ta", "Ta", "Ta", "Ta", "Ta", "Ta", "Ta", "Ta", "Ta", "Ta", "Ta", "Ta", "As", "Au", "Au", "Au", "Ga", "As", "Ta", "Au", "Ga", "As", "As", "As", "As", "Ga", "Ga", "Ga", "Ga", "Ga", "Ga", "As", "As", "As", "Ga", "As", "Ga", "As", "Ga", "As", "Ga", "As", "Ga", "As", "Ga", "As", "Ga", "As", "Ga", "As", "Ga", "As", "Ga", "As", "Ga", "As", "Ga", "As", "Ga", "As", "Ga", "As", "Ga", "As", "Ga", "As", "Ga", "As", "Ga", "As", "Ga", "As", "Ga", "As", "Ga", "As", "As", "As", "As", "Ga", "Ga", "Ga", "Ga", "Ga", "Ga", "As", "As", "As", "As", "As", "As", "As", "Ta", "Ta", "Ta", "Ta", "Ta", "Ta", "Ta", "Ga", "Ta", "Ta", "Ta", "Ta", "Au", "Au", "Au", "Au", "Ta", "Ta", "Ta", "Ta", "Ta", "Ta", "Ta", "Ta", "Ta", "Ta", "Ta", "Ta", "Au", "Au", "Au", "Au", "Ta", "Ta", "Ta", "Ta", "Ta", "Ta", "Ta", "Ta", "Ta", "Ta", "Ta", "Ta", "Au", "Au", "Au", "Au"], "cartesian_positions_angstrom": [[-5.276, 7.274, -16.197], [1.784, 4.489, -16.14], [-1.278, 4.441, -16.108], [-2.213, 7.315, -16.032], [-7.75, 5.864, -15.305], [-3.744, 3.022, -15.306], [-1.726, 1.632, -15.278], [-5.752, 4.431, -15.25], [-4.165, 8.72, -14.316], [-0.196, 5.925, -14.274], [0.747, 2.981, -14.275], [-3.391, 5.784, -14.164], [-5.784, 6.626, -13.594], [2.323, 5.262, -13.362], [-1.762, 3.734, -13.335], [-1.737, 7.899, -13.031], [0.957, 7.441, -12.436], [-4.138, 4.253, -12.192], [-0.074, 1.5, -12.148], [-3.269, 10.115, -12.143], [-5.36, 8.562, -11.84], [0.23, 4.125, -11.804], [-2.009, 7.106, -10.293], [2.047, 7.119, -10.07], [-6.002, 7.131, -9.97], [-3.961, 5.636, -10.044], [-3.998, 11.173, -9.998], [-0.025, 5.727, -9.889], [-1.982, 8.387, -8.133], [-2.019, 2.853, -8.017], [-6.014, 8.55, -7.969], [-4.038, 4.226, -8.045], [-3.96, 9.871, -7.982], [-0.006, 4.242, -7.974], [-4.01, 5.671, -6.015], [-2.005, 7.088, -6.015], [0.0, 0.0, -6.015], [-6.015, 7.088, -6.015], [0.0, 5.671, -6.015], [-2.005, 1.418, -6.015], [-2.005, 8.506, -4.01], [-4.01, 4.253, -4.01], [2.005, 2.835, -4.01], [-4.01, 9.924, -4.01], [-2.005, 2.835, -4.01], [0.0, 4.253, -4.01], [-4.01, 5.671, -2.005], [-2.005, 7.088, -2.005], [0.0, 0.0, -2.005], [-6.015, 7.088, -2.005], [0.0, 5.671, -2.005], [-2.005, 1.418, -2.005], [-2.005, 8.506, 0.0], [-4.01, 4.253, 0.0], [2.005, 2.835, 0.0], [-4.01, 9.924, 0.0], [-2.005, 2.835, 0.0], [0.0, 4.253, 0.0], [-4.01, 5.671, 2.005], [-2.005, 7.088, 2.005], [0.0, 0.0, 2.005], [-6.015, 7.088, 2.005], [0.0, 5.671, 2.005], [-2.005, 1.418, 2.005], [-2.005, 8.506, 4.01], [-4.01, 4.253, 4.01], [2.005, 2.835, 4.01], [-4.01, 9.924, 4.01], [-2.005, 2.835, 4.01], [0.0, 4.253, 4.01], [-4.01, 5.671, 6.015], [-2.005, 7.088, 6.015], [0.0, 0.0, 6.015], [-6.015, 7.088, 6.015], [0.0, 5.671, 6.015], [-2.005, 1.418, 6.015], [0.023, 4.235, 7.989], [-3.995, 9.902, 8.022], [-4.061, 4.236, 8.028], [-2.031, 2.886, 7.996], [-5.991, 8.512, 7.996], [-2.028, 8.446, 8.089], [-0.013, 0.282, 9.71], [0.076, 5.826, 9.802], [-4.01, 5.703, 9.978], [2.026, 7.287, 10.063], [-6.03, 7.256, 10.111], [-1.95, 7.078, 10.202], [-3.89, 3.646, 11.953], [0.011, 4.725, 12.118], [-0.093, 0.312, 12.318], [-4.079, 7.72, 12.447], [-1.662, 2.489, 12.671], [-2.408, 5.779, 12.706], [1.494, 2.644, 12.718], [-5.588, 5.32, 12.98], [-0.033, 6.92, 13.881], [1.922, 5.434, 14.015], [-4.028, 9.735, 14.146], [-1.981, 8.366, 14.438], [-3.54, 4.12, 14.624], [-0.585, 4.057, 14.687], [0.49, 1.252, 14.782], [-4.537, 6.84, 14.882], [-2.029, 1.975, 15.778], [-2.041, 6.165, 15.843], [1.932, 3.302, 15.861], [-6.006, 4.826, 15.966], [-0.447, 8.382, 16.866], [3.49, 5.534, 16.844], [0.448, 5.437, 16.806], [-3.576, 8.286, 16.92], [-0.036, 2.639, 17.786], [-4.014, 5.504, 17.85], [-2.019, 4.074, 17.753], [-6.041, 6.903, 17.846], [-1.546, 6.88, 18.686], [2.444, 4.029, 18.71], [1.504, 6.948, 18.671], [-2.499, 9.779, 18.745], [-0.028, 4.784, 19.74], [-4.032, 7.632, 19.794], [-4.025, 3.365, 19.761], [-0.035, 0.52, 19.773], [-2.496, 5.543, 20.8], [1.505, 2.696, 20.831], [-1.557, 2.611, 20.789], [-5.566, 5.455, 20.828], [1.98, 5.486, 21.721], [-2.019, 8.333, 21.726], [-0.017, 6.908, 21.719], [-4.031, 9.746, 21.754], [-3.548, 4.048, 22.643], [0.451, 1.202, 22.692], [-0.505, 4.11, 22.636], [-4.51, 6.959, 22.688], [-2.027, 1.936, 23.672], [-6.045, 4.765, 23.691], [-2.019, 6.235, 23.686], [1.99, 3.407, 23.713]]}, "structure_relaxed_in_r2scan": {"lattice_angstrom": [[4.01, 5.671, 0.0], [-8.019, 5.671, 0.0], [-2.311, 3.941, 40.92]], "species": ["Ta", "Ta", "Ta", "Ta", "Ta", "Ta", "Ta", "Ta", "Ta", "Ta", "Ta", "Ta", "As", "Au", "Au", "Au", "Ga", "As", "Ta", "Au", "Ga", "As", "As", "As", "As", "Ga", "Ga", "Ga", "Ga", "Ga", "Ga", "As", "As", "As", "Ga", "As", "Ga", "As", "Ga", "As", "Ga", "As", "Ga", "As", "Ga", "As", "Ga", "As", "Ga", "As", "Ga", "As", "Ga", "As", "Ga", "As", "Ga", "As", "Ga", "As", "Ga", "As", "Ga", "As", "Ga", "As", "Ga", "As", "Ga", "As", "Ga", "As", "Ga", "As", "Ga", "As", "As", "As", "As", "Ga", "Ga", "Ga", "Ga", "Ga", "Ga", "As", "As", "As", "As", "As", "As", "As", "Ta", "Ta", "Ta", "Ta", "Ta", "Ta", "Ta", "Ga", "Ta", "Ta", "Ta", "Ta", "Au", "Au", "Au", "Au", "Ta", "Ta", "Ta", "Ta", "Ta", "Ta", "Ta", "Ta", "Ta", "Ta", "Ta", "Ta", "Au", "Au", "Au", "Au", "Ta", "Ta", "Ta", "Ta", "Ta", "Ta", "Ta", "Ta", "Ta", "Ta", "Ta", "Ta", "Au", "Au", "Au", "Au"], "cartesian_positions_angstrom": [[-5.303, 7.243, -16.296], [1.786, 4.426, -16.166], [-1.234, 4.39, -16.2], [-2.212, 7.264, -16.042], [-7.812, 5.751, -15.345], [-3.742, 2.939, -15.355], [-1.722, 1.61, -15.242], [-5.747, 4.404, -15.296], [-4.14, 8.634, -14.365], [-0.233, 5.942, -14.306], [0.757, 2.938, -14.299], [-3.432, 5.778, -14.18], [-5.843, 6.537, -13.638], [2.279, 5.194, -13.329], [-1.764, 3.78, -13.371], [-1.675, 8.026, -13.038], [1.006, 7.441, -12.43], [-4.05, 4.273, -12.118], [-0.057, 1.476, -12.163], [-3.316, 10.068, -12.077], [-5.387, 8.538, -11.908], [0.183, 4.14, -11.827], [-2.011, 7.131, -10.266], [2.019, 7.048, -10.035], [-5.995, 7.152, -10.002], [-3.965, 5.651, -10.023], [-4.006, 11.181, -9.961], [-0.065, 5.706, -9.888], [-1.98, 8.386, -8.126], [-2.033, 2.84, -8.036], [-6.01, 8.547, -7.991], [-4.044, 4.236, -8.02], [-3.952, 9.874, -7.951], [-0.017, 4.228, -7.967], [-4.01, 5.671, -6.015], [-2.005, 7.088, -6.015], [0.0, 0.0, -6.015], [-6.015, 7.088, -6.015], [0.0, 5.671, -6.015], [-2.005, 1.418, -6.015], [-2.005, 8.506, -4.01], [-4.01, 4.253, -4.01], [2.005, 2.835, -4.01], [-4.01, 9.924, -4.01], [-2.005, 2.835, -4.01], [0.0, 4.253, -4.01], [-4.01, 5.671, -2.005], [-2.005, 7.088, -2.005], [0.0, 0.0, -2.005], [-6.015, 7.088, -2.005], [0.0, 5.671, -2.005], [-2.005, 1.418, -2.005], [-2.005, 8.506, 0.0], [-4.01, 4.253, 0.0], [2.005, 2.835, 0.0], [-4.01, 9.924, 0.0], [-2.005, 2.835, 0.0], [0.0, 4.253, 0.0], [-4.01, 5.671, 2.005], [-2.005, 7.088, 2.005], [0.0, 0.0, 2.005], [-6.015, 7.088, 2.005], [0.0, 5.671, 2.005], [-2.005, 1.418, 2.005], [-2.005, 8.506, 4.01], [-4.01, 4.253, 4.01], [2.005, 2.835, 4.01], [-4.01, 9.924, 4.01], [-2.005, 2.835, 4.01], [0.0, 4.253, 4.01], [-4.01, 5.671, 6.015], [-2.005, 7.088, 6.015], [0.0, 0.0, 6.015], [-6.015, 7.088, 6.015], [0.0, 5.671, 6.015], [-2.005, 1.418, 6.015], [0.025, 4.229, 7.96], [-3.979, 9.907, 8.017], [-4.064, 4.246, 8.034], [-2.032, 2.892, 7.988], [-5.981, 8.514, 7.999], [-2.024, 8.442, 8.079], [0.032, 0.285, 9.727], [0.083, 5.806, 9.792], [-4.091, 5.661, 10.04], [2.042, 7.256, 10.022], [-6.006, 7.294, 10.104], [-1.969, 7.015, 10.182], [-3.913, 3.48, 11.989], [0.04, 4.643, 12.046], [0.01, 0.329, 12.328], [-4.03, 7.624, 12.524], [-1.616, 2.477, 12.588], [-2.394, 5.634, 12.542], [1.538, 2.641, 12.728], [-5.52, 5.257, 13.022], [-0.072, 6.88, 13.839], [1.92, 5.43, 13.911], [-4.034, 9.718, 14.12], [-2.002, 8.348, 14.432], [-3.573, 4.106, 14.649], [-0.599, 4.084, 14.653], [0.537, 1.215, 14.825], [-4.56, 6.827, 14.963], [-2.041, 1.953, 15.648], [-2.055, 6.161, 15.886], [1.93, 3.35, 15.813], [-6.035, 4.786, 16.062], [-0.429, 8.336, 16.882], [3.444, 5.578, 16.838], [0.426, 5.434, 16.758], [-3.61, 8.288, 16.973], [-0.074, 2.628, 17.732], [-4.026, 5.524, 17.915], [-2.087, 4.014, 17.745], [-6.042, 6.952, 17.875], [-1.607, 6.907, 18.748], [2.463, 4.003, 18.72], [1.481, 6.956, 18.651], [-2.538, 9.758, 18.835], [-0.052, 4.793, 19.65], [-4.066, 7.616, 19.891], [-4.05, 3.367, 19.779], [-0.046, 0.538, 19.757], [-2.487, 5.509, 20.794], [1.452, 2.733, 20.824], [-1.572, 2.619, 20.765], [-5.589, 5.46, 20.839], [1.948, 5.463, 21.691], [-2.052, 8.333, 21.764], [-0.044, 6.903, 21.729], [-4.035, 9.781, 21.777], [-3.598, 4.025, 22.649], [0.422, 1.166, 22.675], [-0.504, 4.118, 22.622], [-4.562, 6.959, 22.722], [-2.023, 1.939, 23.649], [-6.04, 4.779, 23.732], [-2.081, 6.185, 23.679], [1.97, 3.407, 23.76]]}}], "notes_on_the_results": {"notes": ["in cell 1 the two interfaces together are rich in the semiconductor's anions, as the search could choose among a face's endings and add atoms; a real contact with fewer to draw on could have another barrier", "in its cell the two crystals have mixed, so the interface isn't abrupt: the barrier there is that of the mixed layer found, and not of the contact's own crystal and face, and the interface energy includes the heat of that reaction, as far as this thin cell and short search let it go", "the search could add or remove atoms at the chemical potentials given, as if from a reservoir, and the interface energy includes what that gained; had the two crystals been their only source, with pure elements left over, the same cells would give 1.20 J/m², or less if those elements reacted in turn", "the calculated gap is 0.2 to 0.4 eV narrower than the measured one"]}, "run_times": ["structure search with the learned potential PET-MAD (140 atoms): 764 s on 16 vCPUs (AMD EPYC).", "r²SCAN relaxation in our DFT code (140 atoms): 409 s on 16 vCPUs (AMD EPYC).", "r²SCAN single point in our DFT code (140 atoms): 309 s on 60 vCPUs (AMD EPYC)."]}